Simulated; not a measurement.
{"case": "Ga in place of Ge or Si at the interface of NiSi₀.₅Ge₀.₅(10-1) on Si₀.₅Ge₀.₅(111)", "method": "The results below are calculated by density functional theory, and not measured. Each follows the name of its functional. The learned potential PET-MAD relaxed 366 starting structures. From its lowest and displacements of the best, r²SCAN in our DFT code (PAW, 500 eV, Gaussian smearing of 0.1 eV) relaxed 27 to 0.02 eV/Å on a shifted 3×3 k-mesh, and gave the listed sites' values on 6×5. The slab has a dipole correction. Its two ends are held, at the distance that PET-MAD's relaxation or else the clean cell gave, unless r²SCAN's stress across it was over 0.3 GPa and so reset that. HSE06, also in our DFT code, ran on the whole cell at r²SCAN's structures. Its value is its difference from r²SCAN on 3×3, added to r²SCAN's. Taking that on 2×2 instead moves the energies and shifts that are given by up to 0.04 eV. For 3 of HSE06's sites our DFT code warned that a state with a gap or unpaired electrons might lie lower, which wasn't pursued. Band edges are the bulk crystal's in the same functional, placed in the cell by the potential at its atoms. For the lower density, only each region's lowest site, and any undistorted rival of a distorted one, were relaxed again by r²SCAN in a wider cell, with spin where they had it and values on 3×3. The meshes leave a change of under about 0.03 eV between the densities unresolved. A site has spin only where a moment is given. Nothing has spin–orbit coupling.", "check_against_measurements": "This method failed its check against measurements: r²SCAN missed 14 segregation and partition energies at silicides and germanides by 0.46 eV (root mean square), against 0.28 eV for guessing zero, though nearly all of those rest on one study each and about half weren't at equilibrium. Its shifts at the lowest site missed 22 measured changes in the effective barrier, mostly at unknown densities of dopant, by 0.26 eV, against 0.29 eV for guessing no change, and had the right sign for only 11 of the 15 that were 0.1 eV or more. No measurement tested the segregation energy from the semiconductor's interior, which site is lowest, the barriers themselves, or any value in HSE06 or at the lower density.", "numerical_checks": "In 24 cases at contacts, r²SCAN single points in VASP came within 0.08 eV of our DFT code's for one segregation energy each and any shift, and a finer k-mesh moved those by up to 0.04 eV. A longer search found no lower site for that energy but for a form of Se in Si that only a dense sheet can take. A slab thinner by a fifth moved four dopants' energies at one contact by up to 0.07 eV from the semiconductor's interior and 0.13 eV from the metal's.", "limits": "This is one ordered interface at 0 K, with one dopant atom in each cell. It has no steps, dislocations, vacancies, clusters or second phases, which can dominate a real sample, and nothing tests whether so much of the dopant would dissolve.", "interface": "Calculated figures here are r²SCAN's, unless another method is named. NiSi₀.₅Ge₀.₅ (MnP type, with a = 5.21, b = 3.38 and c = 5.72 Å before straining) is laid with its (10-1) face on Si₀.₅Ge₀.₅(111), and its [1 0 1] direction along the semiconductor's [0 −1 1]. The semiconductor has r²SCAN's own lattice, and the contact is strained to fit it, by +1.4% along that direction and +0.5% across it. That leaves it under a mean tension of 2.2 GPa, which a relaxed film lacks. That stress lowers a dopant's energy inside the contact by about 0.07 eV for each 5 Å³ that it adds, and does the opposite for one that shrinks the crystal. This orientation was picked because it fits a small cell, and needn't be the one in which a real film grows. The SiGe is an ordered stand-in for the random alloy, in which every atom has two Si and two Ge neighbours. The contact's Si and Ge are ordered too. The Si₀.₅Ge₀.₅ ends in a plane of 2 Ge and 2 Si. The next plane has 2 Si and 2 Ge, and the one over it 4 Ni and 2 Ge. At the interface, 2 Si and 1 Ge lie off the contact's own sites, and are counted with it. The bonds from the semiconductor to the contact, up to 1.2 times the sum of the covalent radii, are 2 Ge–Ge of 2.40 to 2.42 Å and 2 Si–Si of 2.38 to 2.44 Å. The slab has 30 Å of the semiconductor under 16 Å of the contact. The contact's far face is held on the strained crystal's sites, and is bare. Hydrogen closes every bond of the semiconductor's far face. The learned potential PET-MAD searched over where each crystal ends and how the two lie, with single atoms of Ni and Si added or removed, and r²SCAN relaxed 10 of its lowest structures. The lowest of those was taken. Short anneals with that potential then found no lower arrangement of the same atoms. The search may have missed a lower structure, and kept only abrupt ones, so any mixing or further reaction of the two crystals is left out. The structure wasn't compared with a measured one.", "definitions": "The segregation energy is that of the cell with Ga on the lowest site found at the interface, less that with it on the lowest found in one side's interior, both in place of Ge or Si. It is negative where the dopant prefers the interface, which reaches from about 4.6 Å under the boundary to 3.6 Å over it. The boundary is the height at which Si₀.₅Ge₀.₅, below, meets NiSi₀.₅Ge₀.₅. The energies in sites count from that lowest site at the interface. Every cell is neutral and has one dopant, so in an interior too the dopants form a sheet. Its carriers can pass to the other side, 1 to 2 nm away, so that reference isn't a bulk crystal's at a set Fermi level. The shift is the doped cell's barrier for electrons less the clean cell's, from the electrostatic potential at the deep atoms of each side, so that it includes any band bending in the first 1 to 2 nm. The barrier for holes changes by as much the other way. A barrier lies between the Fermi level and a band edge of bulk Si₀.₅Ge₀.₅, and is negative where the Fermi level is in that band. Ga was also tried in place of Ni or as an interstitial, with DFT only where the potential put that near the lowest. Sites that replace different atoms are compared at the chemical potentials that the crystals Si, Ge and Ni₂SiGe set.", "warnings": ["Some of these results are doubtful; see the notes after them."], "dopant_density_in_1e14_per_cm2": 1.88, "segregation_energy_eV": {"from the interior of Si₀.₅Ge₀.₅": {"r2SCAN": -0.91, "HSE06": -1.12}, "from the interior of NiSi₀.₅Ge₀.₅": {"r2SCAN": -0.22, "HSE06": -0.28}}, "electron_barrier_shift_eV": {"r2SCAN": 0.12, "HSE06": 0.13}, "lowest_site_at_the_interface": {"relaxed_in": "r2SCAN", "place": "the first atomic layer of NiSi₀.₅Ge₀.₅", "sort": "in place of Si", "height_over_the_boundary_A": 1.1, "neighbours": "1 Si at 2.40 Å, 2 Ge at 2.52 to 2.53 Å and 2 Ni at 2.55 to 2.56 Å", "replaces_atom": 81}, "partition_energy_eV": {"inside NiSi₀.₅Ge₀.₅ less inside Si₀.₅Ge₀.₅": {"r2SCAN": -0.69, "HSE06": -0.84}}, "barriers_eV": {"r2SCAN": {"clean": {"for electrons": 0.35, "for holes": 0.25}, "doped": {"for electrons": 0.47, "for holes": 0.13}}, "HSE06": {"clean": {"for electrons": 0.48, "for holes": 0.44}, "doped": {"for electrons": 0.61, "for holes": 0.31}}}, "at_a_lower_density_in_r2SCAN": {"dopant_density_in_1e14_per_cm2": 0.94, "segregation_energy_eV": {"from the interior of Si₀.₅Ge₀.₅": -0.85, "from the interior of NiSi₀.₅Ge₀.₅": -0.22}, "electron_barrier_shift_eV": 0.06, "neighbours_at_the_interface": "1 Si at 2.40 Å, 2 Ge at 2.52 to 2.53 Å and 2 Ni at 2.54 to 2.55 Å"}, "sites": [{"relaxed_in": "r2SCAN", "place": "the interior of Si₀.₅Ge₀.₅", "sort": "in place of Ge", "height_over_the_boundary_A": -14.8, "neighbours": "2 Si at 2.40 Å and 2 Ge at 2.41 to 2.42 Å", "replaces_atom": 39, "counts_as_the_interface": false, "energy_eV": {"r2SCAN": 0.97}, "raises_the_upper_ends_levels_against_the_lowers_by_eV": {"r2SCAN": -0.41}}, {"relaxed_in": "r2SCAN", "place": "the interior of Si₀.₅Ge₀.₅", "sort": "in place of Si", "height_over_the_boundary_A": -13.9, "neighbours": "2 Si at 2.39 to 2.40 Å and 2 Ge at 2.43 to 2.44 Å", "replaces_atom": 40, "counts_as_the_interface": false, "energy_eV": {"r2SCAN": 0.91, "HSE06": 1.12}, "raises_the_upper_ends_levels_against_the_lowers_by_eV": {"r2SCAN": -0.39}}, {"relaxed_in": "r2SCAN", "place": "the sixth atomic layer of Si₀.₅Ge₀.₅", "sort": "in place of Si", "height_over_the_boundary_A": -8.4, "neighbours": "2 Si at 2.39 Å and 2 Ge at 2.43 Å", "replaces_atom": 69, "counts_as_the_interface": false, "energy_eV": {"r2SCAN": 0.89}, "raises_the_upper_ends_levels_against_the_lowers_by_eV": {"r2SCAN": -0.34}}, {"relaxed_in": "r2SCAN", "place": "the third atomic layer of Si₀.₅Ge₀.₅", "sort": "in place of Si", "height_over_the_boundary_A": -4.3, "neighbours": "2 Si at 2.39 to 2.41 Å and 2 Ge at 2.42 Å", "replaces_atom": 52, "counts_as_the_interface": true, "energy_eV": {"r2SCAN": 0.77, "HSE06": 0.94}, "electron_barrier_shift_eV": {"r2SCAN": 0.33, "HSE06": 0.51}}, {"relaxed_in": "r2SCAN", "place": "the first atomic layer of Si₀.₅Ge₀.₅", "sort": "in place of Si", "height_over_the_boundary_A": -1.1, "neighbours": "2 Si at 2.39 to 2.41 Å and 2 Ge at 2.41 to 2.43 Å", "replaces_atom": 80, "counts_as_the_interface": true, "energy_eV": {"r2SCAN": 0.54}, "electron_barrier_shift_eV": {"r2SCAN": 0.3}}, {"relaxed_in": "r2SCAN", "place": "the first atomic layer of NiSi₀.₅Ge₀.₅", "sort": "in place of Si", "height_over_the_boundary_A": 1.1, "neighbours": "1 Si at 2.40 Å, 2 Ge at 2.52 to 2.53 Å and 2 Ni at 2.55 to 2.56 Å", "replaces_atom": 81, "counts_as_the_interface": true, "energy_eV": {"r2SCAN": 0.0, "HSE06": 0.0}, "electron_barrier_shift_eV": {"r2SCAN": 0.12, "HSE06": 0.13}}, {"relaxed_in": "r2SCAN", "place": "the first atomic layer of NiSi₀.₅Ge₀.₅", "sort": "in place of Si", "height_over_the_boundary_A": 1.3, "neighbours": "3 Si at 2.44 to 2.65 Å and 3 Ni at 2.55 to 2.57 Å", "replaces_atom": 87, "counts_as_the_interface": true, "energy_eV": {"r2SCAN": 0.19}, "electron_barrier_shift_eV": {"r2SCAN": 0.1}}, {"relaxed_in": "r2SCAN", "place": "the second atomic layer of NiSi₀.₅Ge₀.₅", "sort": "in place of Ge", "height_over_the_boundary_A": 2.7, "neighbours": "4 Ni at 2.33 to 2.58 Å and 1 Si at 2.42 Å", "replaces_atom": 107, "counts_as_the_interface": true, "energy_eV": {"r2SCAN": 0.11}, "electron_barrier_shift_eV": {"r2SCAN": 0.03}}, {"relaxed_in": "r2SCAN", "place": "the second atomic layer of NiSi₀.₅Ge₀.₅", "sort": "in place of Ge", "height_over_the_boundary_A": 2.7, "neighbours": "4 Ni at 2.34 to 2.59 Å and 1 Si at 2.42 Å", "replaces_atom": 94, "counts_as_the_interface": true, "energy_eV": {"r2SCAN": 0.11, "HSE06": 0.15}, "electron_barrier_shift_eV": {"r2SCAN": 0.03, "HSE06": 0.03}}, {"relaxed_in": "r2SCAN", "place": "the interior of NiSi₀.₅Ge₀.₅", "sort": "in place of Ge", "height_over_the_boundary_A": 8.6, "neighbours": "6 Ni at 2.39 to 2.60 Å and 2 Ge at 2.75 to 2.76 Å", "replaces_atom": 117, "counts_as_the_interface": false, "energy_eV": {"r2SCAN": 0.22, "HSE06": 0.28}}], "change_in_an_electrons_potential_energy": {"about": "In r²SCAN, with the dopant on that lowest site: the median over the other atoms in slices of 4 Å, against the deep atoms of Si₀.₅Ge₀.₅.", "height_over_the_boundary_A": [-30, -26, -22, -18, -14, -10, -6, -2, 2, 6, 10, 14, 16], "eV": [0.0, 0.0, 0.0, 0.0, 0.0, 0.0, 0.01, 0.0, -0.05, -0.09, -0.11, -0.12, -0.12]}, "structures": {"about": "Cartesian positions in Å, both relaxed in r²SCAN. The doped one has the lowest site at the interface, and began from PET-MAD's relaxed structure. Atoms count from 1.", "cell": [[0.0, 6.7959, 0.0], [-7.8472, 0.0, 0.0], [0.0, 0.0, 61.7188]], "boundary_z": 38.8, "held_atoms": [1, 2, 3, 4, 13, 14, 15, 16, 25, 26, 27, 28, 126, 127, 128, 129, 130, 131, 132, 133, 145, 146, 147, 148, 149, 150, 151, 152], "clean": ["Si -3.906 2.321 8.062", "Ge -1.944 1.154 8.769", "Ge -1.944 5.625 8.037", "Si -3.906 4.532 8.863", "Si -3.904 4.570 11.219", "Ge -1.942 3.422 11.992", "Ge -1.942 1.106 11.210", "Si -3.903 6.789 12.037", "Si -3.902 0.033 14.403", "Ge -1.940 5.692 15.195", "Ge -1.940 3.374 14.430", "Si -3.901 2.250 15.237", "Si -7.829 2.321 8.062", "Ge -5.868 1.154 8.769", "Ge -5.868 5.625 8.037", "Si -7.829 4.532 8.863", "Si -7.827 4.570 11.219", "Ge -5.865 3.422 11.992", "Ge -5.865 1.106 11.210", "Si -7.827 6.789 12.037", "Si -7.825 0.033 14.403", "Ge -5.863 5.692 15.195", "Ge -5.864 3.374 14.430", "Si -7.825 2.250 15.237", "H -3.906 2.386 6.569", "H -1.944 5.560 6.500", "H -7.829 2.386 6.569", "H -5.867 5.560 6.500", "Si -3.900 2.293 17.605", "Ge -1.938 1.160 18.400", "Ge -1.938 5.640 17.634", "Si -3.900 4.512 18.438", "Si -3.898 4.554 20.808", "Ge -1.935 3.423 21.605", "Ge -1.936 1.108 20.837", "Si -3.897 6.775 21.639", "Si -3.896 0.022 24.008", "Ge -1.933 5.687 24.804", "Ge -1.933 3.370 24.044", "Si -3.894 2.240 24.847", "Si -3.891 2.283 27.218", "Ge -1.930 1.147 28.023", "Ge -1.931 5.635 27.240", "Si -3.897 4.510 28.033", "Si -3.898 4.558 30.398", "Ge -1.944 3.420 31.182", "Ge -1.926 1.091 30.467", "Si -3.894 6.763 31.275", "Si -3.888 0.005 33.658", "Ge -1.907 5.667 34.411", "Ge -1.955 3.369 33.606", "Si -3.898 2.238 34.457", "Si -7.823 2.293 17.605", "Ge -5.861 1.160 18.401", "Ge -5.861 5.640 17.634", "Si -7.823 4.512 18.437", "Si -7.821 4.554 20.807", "Ge -5.859 3.422 21.607", "Ge -5.859 1.108 20.838", "Si -7.821 6.775 21.637", "Si -7.820 0.023 24.006", "Ge -5.859 5.688 24.803", "Ge -5.857 3.370 24.046", "Si -7.819 2.240 24.847", "Si -7.817 2.281 27.219", "Ge -5.852 1.153 28.017", "Ge -5.859 5.638 27.238", "Si -7.817 4.505 28.041", "Si -7.816 4.548 30.409", "Ge -5.849 3.424 31.203", "Ge -5.847 1.101 30.457", "Si -7.800 6.758 31.264", "Si -7.788 0.004 33.639", "Ge -5.835 5.655 34.498", "Ge -5.850 3.370 33.639", "Si 0.010 2.257 34.374", "Si -3.887 2.290 36.835", "Ge -1.939 1.128 37.555", "Ge -1.864 5.598 36.844", "Si -3.779 4.477 37.743", "Si -3.250 4.398 40.062", "Ge -1.366 1.008 39.908", "Si -0.017 2.304 36.712", "Ge -5.905 1.178 37.484", "Ge -5.824 5.570 36.982", "Si -7.809 4.441 37.780", "Si -0.032 4.397 40.213", "Ge -6.777 1.083 39.715", "Ni -7.041 1.016 43.625", "Ni -2.861 2.677 43.672", "Ni -1.629 2.956 41.282", "Ni -5.666 0.993 41.605", "Si -1.393 1.013 42.777", "Ge -4.016 2.609 41.501", "Si -7.208 2.757 42.037", "Ge -4.613 1.006 43.746", "Ni -5.162 2.776 45.259", "Ni -1.363 1.008 45.104", "Si -4.884 1.009 46.758", "Ge -7.519 2.696 45.303", "Si -2.892 2.709 45.951", "Ni -6.908 4.399 43.721", "Ni -2.855 6.140 43.669", "Ni -1.629 5.855 41.274", "Ni -5.728 4.419 41.356", "Si -1.311 4.407 43.018", "Ge -4.003 6.200 41.497", "Si -7.222 6.054 42.050", "Ge -4.546 4.410 43.537", "Ni -5.162 6.037 45.263", "Ni -1.386 4.408 45.219", "Si -4.858 4.407 46.818", "Ge -7.516 6.117 45.295", "Si -2.891 6.105 45.949", "Ni -2.613 1.008 47.487", "Ni -6.414 2.699 47.554", "Ge -0.268 1.008 47.418", "Ni -6.165 1.009 51.337", "Ni -2.096 2.706 51.377", "Ni -0.865 2.705 49.052", "Ni -4.913 1.009 49.025", "Si -0.564 1.009 50.609", "Ge -3.216 2.701 49.153", "Si -6.453 2.704 49.809", "Ge -3.811 1.009 51.281", "Ni -1.909 1.009 55.179", "Ni -5.703 2.708 55.219", "Ni -4.457 2.708 52.899", "Ni -0.663 1.009 52.860", "Si -4.171 1.009 54.442", "Ge -6.812 2.708 52.979", "Si -2.195 2.708 53.636", "Ge -7.401 1.009 55.099", "Ni -2.597 4.407 47.527", "Ni -6.414 6.115 47.555", "Ge -0.247 4.408 47.432", "Ni -6.166 4.407 51.332", "Ni -2.096 6.108 51.377", "Ni -0.865 6.108 49.052", "Ni -4.912 4.407 49.046", "Si -0.570 4.407 50.609", "Ge -3.217 6.112 49.153", "Si -6.453 6.110 49.809", "Ge -3.807 4.407 51.290", "Ni -1.909 4.407 55.179", "Ni -5.703 6.106 55.219", "Ni -4.457 6.106 52.899", "Ni -0.663 4.407 52.860", "Si -4.171 4.407 54.442", "Ge -6.812 6.106 52.979", "Si -2.195 6.106 53.636", "Ge -7.401 4.407 55.099"], "doped": ["Si -3.906 2.321 7.976", "Ge -1.944 1.154 8.683", "Ge -1.944 5.625 7.951", "Si -3.906 4.532 8.776", "Si -3.903 4.570 11.133", "Ge -1.941 3.422 11.906", "Ge -1.941 1.106 11.124", "Si -3.903 6.789 11.951", "Si -3.901 0.033 14.318", "Ge -1.939 5.692 15.110", "Ge -1.939 3.374 14.345", "Si -3.900 2.250 15.153", "Si -7.829 2.321 7.976", "Ge -5.868 1.154 8.683", "Ge -5.868 5.625 7.951", "Si -7.829 4.532 8.776", "Si -7.827 4.570 11.133", "Ge -5.865 3.422 11.907", "Ge -5.865 1.106 11.124", "Si -7.826 6.789 11.951", "Si -7.825 0.033 14.319", "Ge -5.862 5.692 15.110", "Ge -5.863 3.374 14.345", "Si -7.824 2.250 15.153", "H -3.906 2.386 6.482", "H -1.944 5.560 6.413", "H -7.829 2.386 6.482", "H -5.867 5.560 6.413", "Si -3.899 2.293 17.521", "Ge -1.937 1.160 18.317", "Ge -1.937 5.640 17.550", "Si -3.898 4.512 18.354", "Si -3.896 4.554 20.724", "Ge -1.934 3.423 21.522", "Ge -1.934 1.108 20.755", "Si -3.896 6.774 21.556", "Si -3.894 0.022 23.926", "Ge -1.931 5.687 24.724", "Ge -1.931 3.371 23.961", "Si -3.891 2.240 24.763", "Si -3.888 2.283 27.134", "Ge -1.929 1.148 27.942", "Ge -1.930 5.634 27.161", "Si -3.895 4.508 27.955", "Si -3.896 4.554 30.320", "Ge -1.939 3.420 31.109", "Ge -1.926 1.092 30.385", "Si -3.893 6.760 31.190", "Si -3.889 -0.001 33.572", "Ge -1.896 5.677 34.318", "Ge -1.950 3.371 33.536", "Si -3.895 2.228 34.371", "Si -7.822 2.292 17.522", "Ge -5.860 1.160 18.317", "Ge -5.860 5.640 17.550", "Si -7.821 4.512 18.354", "Si -7.819 4.554 20.724", "Ge -5.858 3.422 21.524", "Ge -5.858 1.108 20.756", "Si -7.820 6.775 21.556", "Si -7.818 0.023 23.925", "Ge -5.857 5.688 24.723", "Ge -5.855 3.370 23.964", "Si -7.818 2.240 24.765", "Si -7.816 2.282 27.138", "Ge -5.849 1.155 27.934", "Ge -5.856 5.637 27.159", "Si -7.815 4.505 27.962", "Si -7.814 4.549 30.332", "Ge -5.849 3.425 31.131", "Ge -5.843 1.104 30.373", "Si -7.796 6.764 31.177", "Si -7.785 0.015 33.548", "Ge -5.845 5.662 34.420", "Ge -5.850 3.372 33.571", "Si 0.013 2.260 34.317", "Si -3.883 2.282 36.743", "Ge -1.940 1.125 37.505", "Ge -1.865 5.606 36.747", "Si -3.792 4.479 37.597", "Ga -3.104 4.388 39.894", "Ge -1.344 1.006 39.869", "Si -0.018 2.306 36.664", "Ge -5.898 1.182 37.427", "Ge -5.843 5.574 36.905", "Si -7.827 4.448 37.731", "Si -0.084 4.400 40.199", "Ge -6.737 1.080 39.681", "Ni -7.011 1.018 43.650", "Ni -2.854 2.684 43.673", "Ni -1.600 2.900 41.316", "Ni -5.661 0.988 41.596", "Si -1.371 1.011 42.791", "Ge -4.013 2.641 41.469", "Si -7.209 2.743 42.040", "Ge -4.580 1.005 43.693", "Ni -5.155 2.752 45.251", "Ni -1.359 1.006 45.110", "Si -4.876 1.007 46.762", "Ge -7.513 2.695 45.308", "Si -2.888 2.706 45.948", "Ni -6.916 4.395 43.729", "Ni -2.849 6.128 43.670", "Ni -1.603 5.907 41.310", "Ni -5.776 4.424 41.381", "Si -1.317 4.404 43.009", "Ge -3.997 6.165 41.464", "Si -7.228 6.068 42.062", "Ge -4.552 4.407 43.524", "Ni -5.153 6.058 45.254", "Ni -1.378 4.406 45.218", "Si -4.856 4.405 46.799", "Ge -7.509 6.115 45.296", "Si -2.887 6.104 45.947", "Ni -2.605 1.007 47.489", "Ni -6.409 2.700 47.554", "Ge -0.262 1.007 47.421", "Ni -6.161 1.008 51.337", "Ni -2.094 2.706 51.378", "Ni -0.862 2.706 49.055", "Ni -4.910 1.008 49.026", "Si -0.561 1.009 50.609", "Ge -3.213 2.702 49.153", "Si -6.449 2.704 49.810", "Ge -3.808 1.009 51.283", "Ni -1.909 1.009 55.179", "Ni -5.703 2.708 55.219", "Ni -4.457 2.708 52.899", "Ni -0.663 1.009 52.860", "Si -4.171 1.009 54.442", "Ge -6.812 2.708 52.979", "Si -2.195 2.708 53.637", "Ge -7.401 1.009 55.100", "Ni -2.594 4.406 47.524", "Ni -6.410 6.111 47.555", "Ge -0.244 4.407 47.432", "Ni -6.160 4.407 51.332", "Ni -2.094 6.107 51.378", "Ni -0.862 6.107 49.055", "Ni -4.909 4.405 49.037", "Si -0.565 4.406 50.610", "Ge -3.214 6.110 49.153", "Si -6.449 6.108 49.810", "Ge -3.805 4.406 51.289", "Ni -1.909 4.407 55.179", "Ni -5.703 6.106 55.219", "Ni -4.457 6.106 52.899", "Ni -0.663 4.407 52.860", "Si -4.171 4.407 54.442", "Ge -6.812 6.106 52.979", "Si -2.195 6.106 53.637", "Ge -7.401 4.407 55.100"]}, "notes_on_the_results": {"warnings": ["On some of the other sites r²SCAN's Fermi level reaches a band edge, which limits their shifts."]}, "run_times": ["r²SCAN relaxation in our DFT code, 28 runs (152 to 153 atoms): 301 to 812 s each on 16 vCPUs (AMD EPYC).", "search of the dopant's sites with the learned potential PET-MAD (152 atoms): 610 s on 16 vCPUs (AMD EPYC).", "r²SCAN single point in our DFT code, 30 runs (2 to 152 atoms): 5 to 862 s each on 16 vCPUs (AMD EPYC).", "HSE06 single point in our DFT code, 6 runs (152 atoms): 286 to 688 s each on 60 vCPUs (AMD EPYC, Intel Xeon).", "HSE06 single point in our DFT code, 6 runs (152 atoms): 176 to 220 s each on 32 vCPUs (AMD EPYC).", "HSE06 single point in our DFT code, 2 runs (2 atoms): 6 to 7 s each on 16 vCPUs (AMD EPYC).", "r²SCAN relaxation in our DFT code, 4 runs (304 atoms): 370 to 551 s each on 32 vCPUs (AMD EPYC).", "r²SCAN single point in our DFT code, 4 runs (304 atoms): 423 to 1,324 s each on 32 vCPUs (AMD EPYC).", "r²SCAN band edges of a bulk crystal in our DFT code, 2 runs (4 atoms): 8 to 9 s each on 16 vCPUs (AMD EPYC).", "HSE06 band edges of a bulk crystal in our DFT code (4 atoms): 20 s on 16 vCPUs (AMD EPYC)."]}